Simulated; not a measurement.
{"formula": "Tb2FeC4", "space_group": "Ibam", "property": "magnetic moments under pressure", "method": {"name": "r²SCAN, from cells of slightly less and more volume with the shape and atoms relaxed, at 0 K", "program": "our DFT code", "known_error": "In our tests of r²SCAN on three strongly magnetic metals, the net moment's fall with pressure was within 12% of the measured one in two of them, but three times too small in YFe₂, and in 29 crystals whose d ln m/d ln V was 1 or more, another meta-GGA found no magnetic order in half, and typically differed by a factor of two in the rest; none of those tests used our PAW files with 4f in the core."}, "notes": ["The remaining notes are on the crystal's structure and ground state.", "Tb is calculated as trivalent, with its 4f electrons held in the core, so their moment and levels are left out. Its PAW file is pslibrary's, regenerated with an added f projector that was set by agreement with VASP.", "r²SCAN puts the magnetic metals Cr, Fe and Co too low in energy beside many of their compounds, so one that has been made can seem unstable, most of all where that element is among its competing phases."], "caution": "The crystal's structure or ground state is in some doubt; see the notes after the results.", "values": {"log_moment_slope_with_log_volume": 3.55, "hydrostatic_bulk_modulus_GPa": 150}, "structure": {"cell": {"a": 7.459, "b": 9.692, "c": 5.031}, "sites": [["Tb", "8j", 0.1585, 0.3558, 0], ["Fe", "4a", 0, 0, 0.25], ["C", "8j", 0.1649, 0.0777, 0], ["C", "8j", 0.1638, 0.6279, 0]], "relaxed_in": "r²SCAN", "starting_structure": "a calculated one from the Materials Project"}, "ground_state": {"method": "r²SCAN", "program": "our DFT code", "energy_above_hull_meV_per_atom": 2, "magnetic_order_without_4f_moments": "antiferromagnetic"}, "notes_on_the_results": {"notes": ["With 2% less and more volume (steps of 0.02 in ln V), and the shape and atoms relaxed, in the same magnetic order, the pressure changes by +3.14 and −2.86 GPa, which is a bulk modulus of 150 GPa. Each 1% of volume changes a by 0.21%, b by 0.49% and c by 0.30%.", "The integral of the spin density's size, which is 0.14 μB per atom, changes by −7.01% when squeezed and by +7.20% when stretched, so d ln m/d ln V is 3.55.", "The remaining notes are on the crystal's structure and ground state.", "DFT often gives a metal weak moments, outside its 4f shells, that the real one lacks, so this one's may not be real."]}, "run_times": {"this_property": ["Our DFT code, r²SCAN relaxation in a fixed cell, 9 runs (28 atoms, 240 k-points, spin-polarised): from 68 s (2 steps) to 3.7 min (5 steps) on 16 vCPUs (Intel Xeon), summing to 20 min."]}}